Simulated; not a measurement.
{"formula": "MgVO3", "space_group": "Cmcm", "property": "magnetic ground state among collinear orders", "method": {"name": "r²SCAN+U (U = 1 eV on V)", "program": "dft", "known_error": "On oxides and halides with a U in our tests, it told rightly whether a magnet has a net moment or is an antiferromagnet in 158 of 184, missed measured ordered moments by 0.3 μB on average, and gave an order to 10 of 11 that really have none."}, "notes": ["The moments are spins alone, and a site's is that within a sphere whose radius is about 0.4 of its atom's shortest bond.", "A label such as O1 counts that element's sites, in the structure's order.", "A U can give moments to a compound with one d electron that really has none, as it does the metal SrVO₃, and VO₂, whose ions really pair."], "caution": "Some of these results are doubtful; see the notes after them.", "structure": {"cell": {"a": 5.258, "b": 10.104, "c": 5.229}, "sites": [["Mg", "4c", 0, 0.0743, 0.25], ["V", "4c", 0, 0.4294, 0.25], ["O", "4c", 0, 0.2663, 0.25], ["O", "8e", 0.2623, 0, 0]], "relaxed_in": "r²SCAN+U (U = 1 eV on V)", "starting_structure": "a measured one from the Crystallography Open Database"}, "values": {"magnetic_order": "antiferromagnetic", "kind_of_order_is_decided_in_this_method": false, "net_moment_μB_per_formula_unit": 0.0, "site_moments_μB": {"V": [0.72, -0.72], "O1": [0.07, -0.07]}, "list_of_orders": [{"order": "the ground state's order (spins opposed in none of the V–V pairs at 2.98 Å, half at 5.19 Å, none at 5.23 Å and all at 5.26 Å)", "energy_meV_per_magnetic_atom": -0.3}, {"order": "parallel spins", "energy_meV_per_magnetic_atom": 0}, {"order": "spins opposed in none of the V–V pairs at 2.98 Å, all at 5.19 Å, none at 5.23 Å and none at 5.26 Å", "energy_meV_per_magnetic_atom": 0.3}, {"order": "spins opposed in 1/4 of the V–V pairs at 2.98 Å, half at 5.19 Å, half at 5.23 Å and all at 5.26 Å", "energy_meV_per_magnetic_atom": 2.2}, {"order": "spins opposed in all of the V–V pairs at 2.98 Å, half at 5.19 Å, none at 5.23 Å and all at 5.26 Å", "energy_meV_per_magnetic_atom": 10.1}]}, "ground_state": {"method": "r²SCAN+U", "program": "dft", "energy_above_hull_meV_per_atom": 0}, "notes_on_the_results": {"notes": ["By their coarse meshes of k-points, the list's energies can be several meV off.", "The crystal's relaxation began in space group Cmc2_1 with 10 atoms in the primitive cell, and ended within 0.03 Å of the higher symmetry of space group Cmcm.", "The magnetic order is undecided, since the lowest states are too close to rank with confidence. One of them has a net moment of 1.0 μB per formula unit, and the values are for another. Spins are parallel out to 2.98 Å, and opposed in half of the V–V pairs at 5.19 Å and in none at 5.23 Å.", "This is the lowest state found from 11 collinear starts. The list's distances and energies, per V, are from rougher runs with fewer k-points, on the structure relaxed from parallel spins. With the two compared states relaxed and with the full k-points, this state lies 0.4 meV per V below parallel spins. The gap depends on the order: in r²SCAN+U and on the same k-points, another state, with a net moment of 1.0 μB per formula unit, has a gap that is 0.14 eV narrower. In the rougher runs, an opposed order at +2.2 meV per V has a gap in r²SCAN+U that is 0.19 eV wider than parallel spins'. The list leaves out further states, from +4.7 up.", "The electrons with a U may settle in several states, and this is the lowest that a search found in this cell."]}}